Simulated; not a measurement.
{"formula": "PuReB4", "space_group": "Pbam", "property": "electric field gradients and quadrupole couplings", "method": {"name": "r²SCAN", "program": "dft", "known_error": "In our tests on 74 crystals, none a known magnet or with a U, 83 quadrupole couplings lay typically 10% from the measured ones, but small ones can be far off, and in four salts with nearly degenerate d orbitals Fe's Mössbauer splittings were mostly 1.6 to 3 times too large."}, "notes": ["The gradients are for atoms at rest. Vzz is the tensor's principal value of largest size. A coupling is the size of eQVzz/h, for the isotope's tabulated quadrupole moment Q (Stone, IAEA, INDC(NDS)-0833, 2021). A site's number counts its element's sites in the structure's order. The gradients are calculated with harder PAW data than usual, which can change the gradients at elements other than Re by about a tenth.", "Spin–orbit coupling is left out, which can move the gradients at and beside Pu and Re. In our tests it moved some heavy elements' by next to nothing, and Bi's in Bi₂Se₃ by over half.", "The remaining notes are on the crystal's structure and ground state.", "A partly filled 5f shell has several states in r²SCAN, and a calculation can end in one that is up to 0.1 eV per atom above the lowest, with another gap and another ranking of the magnetic orders. In our tests, r²SCAN's volumes for metals with moments on plutonium ran from 6% too small to 10% too large.", "The ground state's moments on plutonium are the spins alone, without the orbital moments that spin–orbit coupling brings. The real moments on plutonium, and their order, may be quite different, and in many such metals they vanish.", "DFT can miss strong correlation in the 5f bands of plutonium, so the real states at the Fermi level may be quite different.", "r²SCAN can give a metal moments that are too large, or that the real one lacks, and can choose the wrong order."], "values": {"sites": {"Pu": {"Vzz_1e21_V_per_m2": null}, "Re": {"Vzz_1e21_V_per_m2": -4.88, "asymmetry": 0.21, "isotope": "187Re", "quadrupole_coupling_size_MHz": 229, "highest_NQR_line_MHz": 68.1}, "B1": {"Vzz_1e21_V_per_m2": -0.63, "asymmetry": 0.28, "isotope": "11B", "quadrupole_coupling_size_MHz": 0.614, "highest_NQR_line_MHz": 0.311}, "B2": {"Vzz_1e21_V_per_m2": 0.66, "asymmetry": 0.26, "isotope": "11B", "quadrupole_coupling_size_MHz": 0.646, "highest_NQR_line_MHz": 0.327}, "B3": {"Vzz_1e21_V_per_m2": -0.65, "asymmetry": 0.41, "isotope": "11B", "quadrupole_coupling_size_MHz": 0.635, "highest_NQR_line_MHz": 0.326}, "B4": {"Vzz_1e21_V_per_m2": 0.64, "asymmetry": 0.64, "isotope": "11B", "quadrupole_coupling_size_MHz": 0.625, "highest_NQR_line_MHz": 0.333}}}, "structure": {"cell": {"a": 5.983, "b": 11.591, "c": 3.608}, "sites": [["Pu", "4g", 0.1261, 0.1502, 0], ["Re", "4g", 0.1344, 0.4107, 0], ["B", "4h", 0.0247, 0.6916, 0.5], ["B", "4h", 0.1137, 0.5469, 0.5], ["B", "4h", 0.1369, 0.9683, 0.5], ["B", "4h", 0.2136, 0.8142, 0.5]], "relaxed_in": "r²SCAN", "starting_structure": "a calculated one from the Materials Project"}, "ground_state": {"method": "r²SCAN", "program": "dft", "energy_above_hull_meV_per_atom": 0, "magnetic_order": "antiferromagnetic"}, "notes_on_the_results": {"notes": ["In 10²¹ V/m², Vzz comes out as −16.8 (asymmetry 0.43) at Pu. That isn't given as a value, since the f shell may be partly filled, and this calculation can't be relied on for which of its orbitals are filled.", "By Löwdin's projections, Re's d orbitals hold 5.72 electrons, and dxy + dx²−y² − (dxz + dyz)/2 − dz² is 0.00, with z along the axis of Vzz. These counts move charge from anions to cations, so they compare only between sites with like neighbours, and to about 0.03 electron. A positive imbalance makes Vzz more positive, but uneven p orbitals, which aren't counted, often outweigh it.", "At B1, B2, B3 and B4, a coarser mesh of k-points may change the gradient by up to a quarter, or by 0.04 × 10²¹ V/m² where it is small.", "The gradients are those of the magnetic state, whose order, uneven filling of the orbitals or slight distortion can give a site a gradient or an asymmetry that the structure's symmetry forbids. Where it makes a site's atoms differ, the largest is given. Vzz runs from −4.88 to −4.18 at Re, from −16.8 to −12.0 at Pu, from −0.63 to −0.59 at B1 and from +0.58 to +0.64 at B4. An NQR line leaves out the hyperfine field of that order, which would split it.", "The remaining notes are on the crystal's structure and ground state.", "Spin–orbit coupling takes the ground state's density of states at the Fermi level from 0.26 to 0.41 per eV per atom."]}, "run_times": {"this_property": ["r²SCAN single point with electric field gradients (48 atoms, 240 k-points, spin-polarised, 800 eV cutoff): 9.6 min on 32 vCPUs (AMD EPYC).", "r²SCAN single point with electric field gradients (48 atoms, 120 k-points, spin-polarised, 800 eV cutoff): 12 min on 16 vCPUs (AMD EPYC).", "r²SCAN single point (48 atoms, 192 k-points, spin-polarised): 3.6 min on 16 vCPUs (AMD EPYC).", "Together these used 9.2 vCPU-hours."]}}